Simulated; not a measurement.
{"formula": "Bi12TiO20", "space_group": "I23", "property": "relaxed structure and ground state", "method": {"name": "MS2", "program": "VASP 6.6.1", "in_general": "The crystal is relaxed with density functional theory in VASP, a plane-wave PAW code, using MS2, a meta-GGA functional, with spin. DFT starts from a learned potential's guess (PET-MAD or PET-OMat) where that lies near the starting structure, and from the starting structure too where the guess goes far. A few collinear magnetic orders are tried wherever a moment survives, and the relaxation keeps the starting symmetry unless such an order lowers it. All this is at 0 K, for perfectly ordered crystals, without zero-point energy, spin–orbit coupling, a Hubbard U or long-range dispersion forces. VASP gives the energies, forces and stresses, and our own optimiser moves the atoms and the cell, with the stress corrected for the finite cutoff. In our tests, runs on one structure settled in states up to 0.17 eV per atom apart, and volumes were up to 8% too small.", "caveats": ["Spin–orbit coupling, which is left out, may narrow this gap. In our tests on 266 insulators with bismuth, pooled over methods from PBE and r²SCAN to hybrids and G₀W₀, it took 0.45 eV off the gap in the median, and up to 1.7."]}, "structure": {"cell": {"a": 10.155}, "sites": [["Bi", "24f", 0.0149, 0.1758, 0.3193], ["Ti", "2a", 0, 0, 0], ["O", "8c", 0.1935, 0.1935, 0.1935], ["O", "8c", 0.3961, 0.3961, 0.3961], ["O", "24f", 0.0116, 0.3673, 0.7506]], "relaxed_in": "MS2", "starting_structure": "a calculated one from the Materials Project", "before_relaxation": {"space_group": "I23", "cell": {"a": 10.18}, "sites": [["Bi", "24f", 0.0148, 0.1766, 0.3195], ["Ti", "2a", 0, 0, 0], ["O", "8c", 0.1941, 0.1941, 0.1941], ["O", "8c", 0.3961, 0.3961, 0.3961], ["O", "24f", 0.0114, 0.3679, 0.7515]]}}, "values": {"volume_Å3_per_atom": 15.87, "density_g_per_cm3": 9.12, "formation_energy_eV_per_atom": -1.387, "band_gap_eV": 2.43, "least_direct_gap_eV": 2.85, "magnetic_order": "none"}, "notes_on_the_results": {"notes": ["Relaxed Bi₁₂TiO₂₀: space group I23, 33 atoms in the primitive cell, 15.87 Å³ per atom, 9.12 g/cm³", "Neighbours: Bi has 5 O (3 at 2.09 to 2.23 and 2 at 2.58 to 2.60 Å) [1 more O at 3.09 Å]. Ti has 4 O at 1.83 Å [TiO₄ tetrahedron]. O1 has 3 Bi at 2.23 Å. O2 has 1 Ti at 1.83 Å and 3 Bi at 2.60 Å. O3 has 3 Bi (1 at 2.09, 1 at 2.23 and 1 at 2.58 Å, the nearest two 119° apart). The shortest Bi–Bi distance is 3.58 Å and Bi–Ti 3.71 Å.", "Formation energy: −1.387 eV per atom, from rhombohedral Bi (space group R-3m), hcp Ti (space group P6_3/mmc) and O₂ molecules.", "Magnetism: no moments survive from a start with parallel spins.", "Band gap (MS2): 2.43 eV, indirect, from Γ to H. The least direct gap is 2.85 eV, at a point near k = (0.6, 0, 0). Spin–orbit coupling, which is left out, may narrow this gap. In our tests on 266 insulators with bismuth, pooled over methods from PBE and r²SCAN to hybrids and G₀W₀, it took 0.45 eV off the gap in the median, and up to 1.7. Here k is in the reciprocal axes of the conventional cell."]}, "run_times": {"this_calculation": ["The learned potential PET-MAD, first guess at the structure, which DFT may not use (33 atoms): 13 s on 4 vCPUs (AMD EPYC).", "VASP, MS2 single point (33 atoms, 2×2×2 k-mesh, spin-polarised, light settings): 13 min on 4 vCPUs (AMD EPYC).", "The learned potential PET-OMat, finite-difference Hessian to precondition DFT's relaxation, 2 runs (33 atoms): 5 to 9 s each on 4 vCPUs (AMD EPYC).", "VASP, MS2 relaxation, 2 runs (33 atoms): 7.8 min (2×2×2 k-mesh, 4 steps) and 19 min (4×4×4 k-mesh, 3 steps) on 16 vCPUs.", "VASP, MS2 single point with band energies (33 atoms, 3×3×3 k-mesh, bands at 62 k-points): 22 min on 16 vCPUs (AMD EPYC).", "Together these used 14 vCPU-hours."]}}